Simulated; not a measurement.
{"formula": "Cu2MnIn", "space_group": "Fm-3m", "property": "relaxed structure and ground state", "method": {"name": "vdW-DF3-opt2", "program": "VASP 6.6.1", "in_general": "The crystal is relaxed with density functional theory in VASP, a plane-wave PAW code, using vdW-DF3-opt2, a nonlocal van der Waals functional, with spin. DFT starts from a learned potential's guess (PET-MAD or PET-OMat) where that lies near the starting structure, and from the starting structure too where the guess goes far. A few collinear magnetic orders are tried wherever a moment survives, and the relaxation keeps the starting symmetry unless such an order lowers it. All this is at 0 K, for perfectly ordered crystals, without zero-point energy, spin–orbit coupling or a Hubbard U. VASP gives the energies, forces and stresses, and our own optimiser moves the atoms and the cell, with the stress corrected for the finite cutoff.", "caveats": ["This functional's exchange is a GGA's, which makes a magnetic insulator's gap far too narrow, or closes it. In our test rev-vdW-DF2 gave NiCl₂ 1.0 eV, where HSE06 gave 4.2."]}, "notes": ["This functional's exchange is a GGA's, which makes a magnetic insulator's gap far too narrow, or closes it. In our test rev-vdW-DF2 gave NiCl₂ 1.0 eV, where HSE06 gave 4.2."], "values": {"volume_Å3_per_atom": 14.5, "density_g_per_cm3": 8.5, "formation_energy_eV_per_atom": 0.091, "band_gap_eV": 0.0, "magnetic_order": "ferromagnetic", "net_spin_moment_μB_per_formula_unit": 3.65, "largest_atomic_spin_moment_μB": 3.55}, "structure": {"cell": {"a": 6.145}, "sites": [["Cu", "8c", 0.25, 0.25, 0.25], ["Mn", "4a", 0, 0, 0], ["In", "4b", 0.5, 0.5, 0.5]], "relaxed_in": "vdW-DF3-opt2", "starting_structure": "a measured one from the Crystallography Open Database", "before_relaxation": {"space_group": "Fm-3m", "cell": {"a": 6.187}, "sites": [["Cu", "8c", 0.25, 0.25, 0.25], ["Mn", "4a", 0, 0, 0], ["In", "4b", 0.5, 0.5, 0.5]]}}, "measured": ["Measured at an unlisted temperature: a = 6.187 Å (Physica Status Solidi, Sectio A: Applied Research 3, 959, 1970; COD 1524976). The relaxed volume is 2.0% smaller."], "notes_on_the_results": {"notes": ["Relaxed Cu₂MnIn: space group Fm-3m, 4 atoms in the primitive cell, 14.50 Å³ per atom, 8.50 g/cm³", "Neighbours: Cu has 4 In at 2.66 Å, 4 Mn at 2.66 Å and 6 Cu at 3.07 Å. Mn has 8 Cu at 2.66 Å and 6 In at 3.07 Å. In has 8 Cu at 2.66 Å and 6 Mn at 3.07 Å.", "Formation energy: 0.091 eV per atom, from fcc Cu (space group Fm-3m), antiferromagnetic fcc Mn (space group Fm-3m, not its usual form) and tetragonal In (space group I4/mmm).", "Magnetism: ferromagnetic, with a net moment of 3.65 μB per formula unit (μ₀M = 0.733 T). The moments within atomic spheres, whose radii are about 0.4 of each atom's shortest bond and so grow with it, are Mn 3.55, In −0.04 μB.", "This is the lowest state found from five collinear starts. On the structure relaxed from parallel spins, rougher runs with fewer k-points give the states these energies in meV per Mn, by the share of Mn–Mn pairs that are opposed: parallel, 0; 1/4 at 4.35 Å and half at 6.15 Å, +27; 2/3 at 4.35 Å and none at 6.15 Å, +95; half at 4.35 Å and all at 6.15 Å, +157. With each relaxed and with the full k-points, the best other state of short period lies 67 meV per Mn higher. An order that turns over less often, as with two layers up and two down, or unevenly, as with one spin in four, lies closer to parallel spins, at +32 meV per Mn with the full k-points, but isn't counted as the best other state. The list leaves out further states, from +161 up.", "Band gap (vdW-DF3-opt2): none, so it is a metal. The density of states at the Fermi level, averaged over about 0.1 eV, is 0.35 per eV per atom. Its spin polarisation is 9%, in favour of the minority spin."]}, "run_times": {"this_calculation": ["VASP, vdW-DF3-opt2 single point, 6 runs (spin-polarised): from 20 s (4 atoms, 5×5×5 k-mesh, light settings) to 2.2 min (8 atoms, 392 k-points) on 16 vCPUs, summing to 6.9 min.", "VASP, vdW-DF3-opt2 single point, 3 runs (16 atoms, spin-polarised): from 2.9 min (128 k-points, light settings) to 4.9 min (256 k-points) on 32 vCPUs, summing to 11 min.", "The learned potential PET-OMat, finite-difference Hessian to precondition DFT's relaxation, 4 runs: from 5 s (4 atoms) to 8 s (8 atoms) on 4 vCPUs (AMD EPYC), summing to 23 s.", "VASP, vdW-DF3-opt2 relaxation, 4 runs (spin-polarised): from 96 s (4 atoms, 7×7×7 k-mesh, 3 steps) to 12 min (8 atoms, 245 k-points, 8 steps) on 16 vCPUs, summing to 23 min.", "VASP, vdW-DF3-opt2 single point with band energies (4 atoms, 12×12×12 k-mesh, bands at 72 k-points, spin-polarised): 86 s on 16 vCPUs (AMD EPYC).", "Together these used 14 vCPU-hours."]}}